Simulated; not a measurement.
{"formula": "C18H18FNO", "space_group": "P-1", "property": "spin–orbit splittings at the band edges", "method": {"name": "r²SCAN with spin–orbit coupling", "program": "dft", "known_error": "In our tests on 11 semiconductors with no atom heavier than tellurium, r²SCAN's split-off energies were typically 5% under the measured ones (in Carrier and Wei, arXiv:cond-mat/0403409), while its gaps are usually too narrow, and its spin splittings have had only one test against measurement (Sakano et al., arXiv:1205.3005)."}, "notes": ["The bands, and so the gap, were made self-consistent with spin–orbit coupling, with no atom moved.", "The crystal has an inversion, which with time reversal keeps every level twofold, so no band's spins are split.", "Coordinates of k are in the reciprocal axes of the conventional cell.", "The remaining notes are on the crystal's structure and ground state.", "In a crystal of molecules, the gap in r²SCAN+rVV10 was typically 35 to 45% narrower than by G₀W₀ in our tests."], "values": {"r²SCAN_gap_without_the_coupling_eV": 3.28, "r²SCAN_gap_with_the_coupling_eV": 3.28, "valence_top_at": "Γ", "conduction_bottom_at": "zone-boundary point k = (0, 0, 0.5)", "valence_spin_splitting_meV": 0, "valence_spin_splitting_coefficient_α_eV_Å": 0, "conduction_spin_splitting_meV": 0, "conduction_spin_splitting_coefficient_α_eV_Å": 0}, "structure": {"cell": {"a": 8.147, "b": 9.438, "c": 9.668, "alpha": 67.29, "beta": 80.05, "gamma": 79.12}, "sites": [["C", "2i", 0.0034, 0.0825, 0.1397], ["C", "2i", 0.0692, 0.2091, 0.0267], ["C", "2i", 0.1117, 0.9631, 0.2333], ["C", "2i", 0.1186, 0.1916, 0.6501], ["C", "2i", 0.1396, 0.326, 0.3645], ["C", "2i", 0.1755, 0.3153, 0.5045], ["C", "2i", 0.182, 0.9303, 0.845], ["C", "2i", 0.2009, 0.4385, 0.2325], ["C", "2i", 0.2408, 0.039, 0.6865], ["C", "2i", 0.24, 0.2147, 0.0065], ["C", "2i", 0.2557, 0.96, 0.573], ["C", "2i", 0.2734, 0.4192, 0.5097], ["C", "2i", 0.2847, 0.9731, 0.2085], ["C", "2i", 0.293, 0.7047, 0.7858], ["C", "2i", 0.3007, 0.5403, 0.238], ["C", "2i", 0.3375, 0.5291, 0.3775], ["C", "2i", 0.3501, 0.099, 0.0956], ["C", "2i", 0.3619, 0.8014, 0.6282], ["H", "2i", -0.0139, 0.3013, 0.9544], ["H", "2i", 0.0641, 0.2456, 0.3589], ["H", "2i", 0.118, 0.2344, 0.7412], ["H", "2i", 0.1327, 0.7431, 0.3848], ["H", "2i", 0.1303, 0.946, 0.5577], ["H", "2i", 0.1724, 0.4453, 0.1244], ["H", "2i", 0.168, 0.677, 0.7851], ["H", "2i", 0.2008, 0.9777, 0.9273], ["H", "2i", 0.2985, 0.4134, 0.6186], ["H", "2i", 0.31, 0.0329, 0.4626], ["H", "2i", 0.3477, 0.6275, 0.1347], ["H", "2i", 0.3649, 0.066, 0.6897], ["H", "2i", 0.3685, 0.881, 0.2804], ["H", "2i", 0.3635, 0.7393, 0.5528], ["H", "2i", 0.375, 0.5963, 0.8323], ["H", "2i", 0.4167, 0.6066, 0.3833], ["H", "2i", 0.4829, 0.1095, 0.0778], ["H", "2i", 0.4926, 0.8134, 0.6298], ["O", "2i", 0.2833, 0.783, 0.8879], ["N", "2i", 0.0486, 0.8404, 0.3524], ["F", "2i", 0.3027, 0.3382, 0.8942]], "relaxed_in": "r²SCAN+rVV10", "starting_structure": "a measured one from the Crystallography Open Database"}, "ground_state": {"method": "r²SCAN+rVV10", "program": "dft", "energy_above_hull_meV_per_atom": 190, "magnetic_order": "none"}, "notes_on_the_results": {"notes": ["Without the coupling, neither edge is a threefold level that lies clear of the other bands, so no split-off energy is given.", "The remaining notes are on the crystal's structure and ground state.", "Its volume ends 7% smaller than in the measured structure from which it began. The calculation leaves out thermal and zero-point expansion."]}, "run_times": {"this_property": ["r²SCAN single point, 2 runs (78 atoms): 18 s (18 k-points) and 29 s (64 k-points) on 16 vCPUs (Intel Xeon).", "r²SCAN single point with band energies, 2 runs (78 atoms, 18 k-points): 23 s (bands at 14 k-points) and 34 s (bands at 68 k-points) on 16 vCPUs (Intel Xeon).", "r²SCAN+SOC single point with band energies (78 atoms, 18 k-points, with a search for the band edges over many further k-points): 49 s on 16 vCPUs (Intel Xeon).", "Together these used 41 vCPU-minutes."]}}